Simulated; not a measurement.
{"formula": "Tl3YSn2Se6", "space_group": "C2/m", "property": "orbital make-up of the electronic states", "method": {"name": "r²SCAN+rVV10, with Löwdin's projections of the states", "program": "our DFT code", "known_error": "In our tests on 61 crystals, our DFT code and VASP agreed within 0.05 eV on a centre and 1 point on a share nine times in ten, but another choice of orbitals often changes a share by 10 to 60% of itself, and typically moves a centre by 0.1 eV, or by 0.3 for an early metal's d and 0.7 for a metal's p."}, "notes": ["Our DFT code projects the states on free atoms' orbitals, made orthogonal by Löwdin's method, and our own script averages over energy, so counts and shares are approximate.", "A shell's centre is the mean energy of the middle 80% of its filled states, over all its element's atoms, and its marks are the means around their 10% and 90% points. Its count includes its share of the bonds, so a formally empty shell has one too.", "Energies are from the Fermi level, and states are counted down to −17 eV. A shell may have gaps between its marks, so its centre is a mean and needn't be a level. Weight in a distant band can pull a mark far out, and the centre too.", "Densities of states are of both spins, and are converged to about 5%, except beside narrow peaks and in dips. Those at the Fermi level are averaged over about 0.1 eV, so beside a steep edge they take in its tail.", "The rest of the states lies in shells that aren't named, such as most elements' outer s, or in no orbital, as between the atoms. Most metals' empty p shells aren't projected on, so their neighbours' counts and shares take in part of that weight.", "The d shell of Y is wide enough to take in part of the neighbours' states, so its weight in the filled states and at the Fermi level can be too high.", "These states are calculated without spin–orbit coupling, which would split Se 4p, Sn 5p and Tl 6p."], "values": {"filled_shells": {"Tl 6s": {"electrons_per_atom": 1.9, "centre_eV": -5.01, "lower_mark_eV": -6.6, "upper_mark_eV": -1.4}, "Tl 6p": {"electrons_per_atom": 1.0, "centre_eV": null, "lower_mark_eV": null, "upper_mark_eV": -1.2}, "Y 4d": {"electrons_per_atom": 1.7, "centre_eV": null, "lower_mark_eV": null, "upper_mark_eV": -0.7}, "Sn 5s": {"electrons_per_atom": 1.6, "centre_eV": -6.45, "lower_mark_eV": -10.5, "upper_mark_eV": -0.3}, "Sn 5p": {"electrons_per_atom": 1.9, "centre_eV": null, "lower_mark_eV": null, "upper_mark_eV": -2.4}, "Se 4p": {"electrons_per_atom": 4.5, "centre_eV": -2.81, "lower_mark_eV": -5.7, "upper_mark_eV": -1.3}}, "states_at_the_fermi_level_per_eV_per_atom": 0.5, "mean_states_per_eV_per_atom_in_ranges_from_the_fermi_level": {"−1.5 to 0 eV": 0.31, "−0.3 to 0 eV": 0.42, "0 to 0.3 eV": 0.48, "0 to 1.5 eV": 0.14}, "shares_at_the_fermi_level_percent": {"Se 4p": 46, "Sn 5s": 26, "Tl 6p": 10, "Y 4d": 10, "Tl 6s": 3, "Sn 5p": 1, "the rest": 3}, "states_at_the_fermi_level_per_eV_per_atom_of_its_element": {"Tl 6s": 0.07, "Tl 6p": 0.21, "Y 4d": 0.58, "Sn 5s": 0.79, "Sn 5p": 0.032, "Se 4p": 0.46}}, "structure": {"cell": {"a": 7.084, "b": 12.354, "c": 8.016, "beta": 107.32}, "sites": [["Tl", "2a", 0, 0, 0], ["Tl", "4g", 0, 0.3345, 0], ["Y", "2d", 0, 0.5, 0.5], ["Sn", "4h", 0, 0.1671, 0.5], ["Se", "4i", 0.2319, 0, 0.7047], ["Se", "8j", 0.2385, 0.3329, 0.7094]], "relaxed_in": "r²SCAN+rVV10", "starting_structure": "a calculated one from the Alexandria database"}, "ground_state": {"method": "r²SCAN+rVV10", "program": "our DFT code", "energy_above_hull_meV_per_atom": 40, "magnetic_order": "none"}, "notes_on_the_results": {"notes": ["Part of Tl 6p lies far down, among the s bands, which pull its lower mark down to −13.2 eV, and can pull its centre too, which comes out at −4.84 eV, so neither is given as a value.", "Part of Y 4d lies far down, among the s bands, which pull its lower mark down to −12.2 eV, and can pull its centre too, which comes out at −3.74 eV, so neither is given as a value.", "Part of Sn 5p lies far down, among the s bands, which pull its lower mark down to −13.2 eV, and can pull its centre too, which comes out at −5.02 eV, so neither is given as a value.", "Within 1.5 eV of the Fermi level the density of states, per eV and atom and averaged over about 0.1 eV, is highest (0.63) at the lower end of that range. Unaveraged, it is under 0.002, as in a gap or a very light band, from about +0.53 to +0.88 eV."]}, "run_times": {"this_property": ["Our DFT code, r²SCAN+rVV10 single point with density of states (12 atoms, 180 k-points, 1,089-point k-mesh for the density of states): 89 s on 16 vCPUs (Intel Xeon)."]}}